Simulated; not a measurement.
{"formula": "SrLa3Co8P8", "space_group": "P4/mmm", "property": "plasma frequency and Fermi velocity", "method": {"name": "r²SCAN", "program": "The DFT code and BoltzTraP2 26.3.1", "known_error": "In our tests on 28 metals, its plasma frequencies missed the measured ones by 13% in the median and were mostly too high, most of all in the magnets Fe and FeSn, at 1.7 and 2.6 times the measured."}, "notes": ["BoltzTraP2 interpolated the bands from 180 irreducible k-points. The sums over the Fermi surface are at 300 K, without spin–orbit coupling. The plasma frequency is Drude's, unscreened. All electrons are taken to have one mean free path λ, which isn't calculated. Correlations that make electrons heavier are left out.", "These are the figures of the magnetic order that is given, and can change much with that order.", "The remaining notes are on the crystal's structure and ground state.", "r²SCAN puts the magnetic metals Cr, Fe and Co too low in energy beside many of their compounds, so one that has been made can seem unstable, most of all where that element is among its competing phases.", "r²SCAN can give a metal moments that are too large, or that the real one lacks, and can choose the wrong order."], "caution": "The crystal's structure or ground state is in some doubt; see the notes after the results.", "values": {"plasma_frequency_eV": 3.82, "rms_fermi_velocity_1e5_m_per_s": 4.09, "resistivity_times_mean_free_path_1e-16_ohm_m2": 15.1, "lowest_plasma_frequency_eV": 2.69, "highest_plasma_frequency_eV": 4.27, "resistivity_times_mean_free_path_along_best_axis_1e-16_ohm_m2": 12.1, "resistivity_times_mean_free_path_along_worst_axis_1e-16_ohm_m2": 30.5, "spin_polarisation_of_current_percent": 23}, "structure": {"cell": {"a": 3.804, "c": 22.229}, "sites": [["Sr", "1a", 0, 0, 0], ["La", "1b", 0, 0, 0.5], ["La", "2h", 0.5, 0.5, 0.2532], ["Co", "4i", 0, 0.5, 0.1278], ["Co", "4i", 0, 0.5, 0.376], ["P", "2g", 0, 0, 0.1772], ["P", "2g", 0, 0, 0.3261], ["P", "2h", 0.5, 0.5, 0.0783], ["P", "2h", 0.5, 0.5, 0.4257]], "relaxed_in": "r²SCAN", "starting_structure": "a guess, made by putting other elements into another crystal's structure, and relaxing or resizing it with learned potentials"}, "ground_state": {"method": "r²SCAN", "program": "dft", "energy_above_hull_meV_per_atom": 2, "magnetic_order": "ferromagnetic", "kind_of_order_is_decided_in_this_method": false}, "notes_on_the_results": {"notes": ["The plasma frequency is 4.27 eV in the ab plane and 2.69 along c, with a root mean square of 3.82.", "The resistivity times λ is 12.1 × 10⁻¹⁶ Ω m² in the ab plane and 30.5 along c, with a harmonic mean of 15.1.", "The mean plasma frequency is 3.00 eV for the majority spin and 2.36 eV for the minority spin, which add in squares. In these sums the two spins have 0.31 and 0.22 states per eV and atom, with root-mean-square velocities of 4.22 and 3.92 × 10⁵ m/s. With one relaxation time, the current's spin polarisation is 23%, in favour of the majority spin.", "The remaining notes are on the crystal's structure and ground state.", "The magnetic order is undecided, since the lowest states are too close to rank with confidence."]}, "run_times": {"this_property": ["r²SCAN single point with band energies, 5 runs (20 atoms, 392 k-points, spin-polarised): from 37 s (bands at 44 k-points) to 2.4 min (bands at 320 k-points) on 16 vCPUs (AMD EPYC), summing to 7.0 min.", "BoltzTraP2, band interpolation and Boltzmann transport, 3 runs (20 atoms, 28 bands): from 6 s (44 irreducible k-points) to 7 s (180 irreducible k-points) on 4 vCPUs (AMD EPYC), summing to 20 s.", "Together these used 1.9 vCPU-hours."]}}